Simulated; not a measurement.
{"formula": "Ca6N3H2Br", "space_group": "P-3m1", "property": "Bader charges", "method": {"name": "r²SCAN, with Bader's analysis of the density", "program": "our DFT code", "known_error": "In our tests on over 100 crystals, our DFT code's and VASP's mean charges of an element differed by 0.01 e in the median, and by about 0.3 e at most, in perchlorates, where our DFT code's match a calculation with all the electrons."}, "notes": ["A Bader charge is not an oxidation state: in a salt it's usually smaller, and in an alloy it also counts how the atoms share the space.", "Our own script averages the atoms' charges, and gives any maximum of the density on a bond between two like atoms of a non-metal or metalloid to those atoms.", "The remaining notes are on the crystal's structure and ground state.", "The gap in r²SCAN is typically 20 to 30% too narrow, by our tests."], "structure": {"cell": {"a": 3.611, "c": 18.502}, "sites": [["Ca", "2c", 0, 0, 0.2459], ["Ca", "2d", "1/3", "2/3", 0.0664], ["Ca", "2d", "1/3", "2/3", 0.6212], ["N", "1a", 0, 0, 0], ["N", "2d", "1/3", "2/3", 0.3124], ["H", "2d", "1/3", "2/3", 0.8438], ["Br", "1b", 0, 0, 0.5]], "relaxed_in": "r²SCAN", "starting_structure": "a calculated one, made by putting other elements into a structure from the Materials Project or the Crystallography Open Database and relaxing it with the learned potential PET-OMat"}, "values": {"mean_charges_e": {"Ca": 1.42, "N": -2.02, "H": -0.81, "Br": -0.84}, "mean_basin_volumes_Å3": {"Ca": 13.7, "N": 20.8, "H": 16.2, "Br": 31.7}}, "ground_state": {"method": "r²SCAN", "program": "our DFT code", "energy_above_hull_meV_per_atom": 6, "magnetic_order": "none"}, "run_times": {"this_property": ["Our DFT code, r²SCAN single point with Bader charges (12 atoms, 200 k-points): 10 s on 4 vCPUs (Intel Xeon)."]}}